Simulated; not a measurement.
{"title": "H₂O breaking the last Si–Si back bond of (*Si)SiHF₂, on Si(111), with one H on each top Si atom", "sort": "cleavage of the last back bond", "process": "chemical etching, by neutral molecules or atoms in a vacuum, with no ions, light or solvent", "equation": "(*Si)SiHF₂ + H₂O(g) → *SiH + SiHF₂(OH)(g)", "notation": "A star marks an atom that is bound to the rest of the solid, a dot a dangling bond, and (g) one molecule or atom in the gas.", "surface": "Si(111), with one H on each top Si atom. In place of one H, a further Si atom with H, F and F was bound to the surface.", "molecules": ["H₂O, water"], "series": [{"series": "A molecule breaks one of a surface atom's bonds (the proton's relay: none; the surface: Si(111), with one H on each top Si atom; the site: 1; the bond: to *Si (a back bond); the atom's end groups: HF₂; the atom's bonds to the solid: 1; the added atom: Si)", "what_changes": "the etchant", "here": "H₂O"}, {"series": "A molecule breaks one of a surface atom's bonds (the etchant: H₂O; the proton's relay: none; the surface: Si(111), with one H on each top Si atom; the site: 1; the bond: to *Si (a back bond); the atom's bonds to the solid: 1; the added atom: Si)", "what_changes": "the atom's end groups", "here": "HF₂"}], "method": {"slab": "The slab was cut from the bulk crystal, with 3 bilayers and an H-capped back. The lowest bilayer and its H are held. For this record DFT relaxed all but the 27 held atoms of the slab's 75 (Si₅₅H₁₈F₂), in a periodic cell of 11.53 by 11.53 Å at 120° (1.15 nm²) that is 27.5 Å high. The cell's sides and the held atoms' places were set beforehand, with our DFT code, another plane-wave PAW code.", "dft": "Plane-wave PAW DFT in VASP 6.6.1, with a cutoff of 500 eV, a 2×2 mesh of k-points shifted from Γ by 0.5 and 0.5 of a step, Gaussian smearing of 0.01 eV and a dipole correction. Each gas is one molecule in a box, at the same cutoff. The PAW datasets are VASP's F_GW_new, H_GW, O_GW_new and Si, whose projectors are applied in real space on slabs. Structures were converged on r²SCAN+rVV10's own forces, to 0.03 eV/Å unless a doubt says otherwise, by our optimiser, in which a learned potential only chooses the next point. Each energy is then a single point from a fresh start, with its total moment held at a whole number. Where a closed shell on a slab had orbitals that polarise easily, or a narrow gap, a start with opposed moments was tried too, and a triplet if that won, if the gap was narrow or, in r²SCAN+rVV10, if one atom had filled and empty levels close together. A molecule with a small gap was tried at other total moments. Other methods began from r²SCAN+rVV10's moments, and on a slab kept an open shell's total. The lowest state is given, and that search can miss a lower one. The values in HSE06-D3(BJ), rev-vdW-DF2 and RPBE are such single points on r²SCAN+rVV10's structures, and not those methods' own minima or saddles. RPBE has no dispersion term, so can put a state that dispersion binds, as it does a large adsorbed molecule, far too high. Short launches in RPBE start each run, seed its spins, and print the charges of r²SCAN+rVV10's orbitals, which they then hold still. Their energies and forces, of which VASP can warn, aren't used. HSE06's exact exchange is on VASP's coarser grid (PRECFOCK = Fast), which by an estimate puts about 1% of such cases off by 0.02 to 0.05 eV, or over 10% of a small value.", "search": "Paths were searched with the potential PET-MAD (PET-MAD-S 1.6, learned from r²SCAN without spin), with D3(BJ) added. From 1 choice of reacting atoms it relaxed 137 poses with the bonds half made, tried to climb from 17 of them to saddles, and drove the bonds from 10 other starts, and found 27 paths, repeats included. 7 of the lowest paths were then tried in DFT. The record gives one that runs downhill from the gas if there is one, and otherwise the lowest, preferring those without side reactions. Each saddle has a negative curvature in DFT, and was followed down on both sides. A lower path, or another reaction altogether, may exist. Any barrier between the gas and the path's start wasn't searched for in DFT. Beside those counts, a second search from 40 new starts, with another learned potential, offered DFT two further paths. The lowest product was also sought by a second search, from new starts.", "clusters": "A value “on a cluster” is the slab's in HSE06-D3(BJ), plus the named method's less HSE06-D3(BJ)'s on H12F2OSi5, which is cut from each structure around the reacting atoms, with H on its 9 cut bonds. A gas is its own cluster. Those runs are PySCF's, all-electron and scalar-relativistic (X2C), with density fitting and no counterpoise correction. The functionals are in x2c-TZVPPall with added diffuse functions, and the VV10 and rVV10 terms are evaluated on densities that were converged without them. CCSD(T) is on restricted Hartree–Fock orbitals in x2c-TZVPPall, with a frozen core, and without the empty natural orbitals that MP2 and HSE06 hardly fill. MP2 adds those orbitals and the step to x2c-QZVPPall with diffuse functions, without extrapolating. Whatever the cluster leaves out, such as most of a molecule's binding by dispersion, stays the hybrid's. As a test of the cut, the change from r²SCAN+rVV10 to HSE06-D3(BJ) in the barrier differs by 0.03 eV between cluster and slab, or 2% of that value. In six steps of deposition, ωB97M-V's values on a cluster lay a mean 0.07 eV (6%) from its values on the whole slab in our DFT code, mostly binding more, and 0.19 eV (25%) for one adsorption.", "zero_point_terms": "They are harmonic, from the vibrations of 11 atoms at and around the reacting bonds, with all the others held. DFT's are from central differences of 0.03 Å, which soften the turning of an X–H, so that a free H₂'s or HF's reads up to about 200i cm⁻¹. "}, "known_errors": ["Where 17 saddles from the same search were set against experiments, mostly for small molecules on silicon and metals, r²SCAN+rVV10's energy from the gas was off by 0.38 eV on average (70% of their mean size), and too low in 16. Against seven measured activation energies of eliminations from silanes, halodisilanes and germanes in the gas, r²SCAN+rVV10 with zero-point terms was off by 0.18 eV on average (8%), and missed our mark on the changes between like reactions (0.28 eV off, or about 100% of their mean size). On those molecules ωB97M-V (7%) and CCSD(T) (5%) met our marks. The highest step of one atom's removal didn't predict the measured activation energies of eight whole etches of Si and SiO₂, and missed our mark. Three of those, all by halogens or their atoms, had a stage for which no path to a stable product was found, and the other five were off by 0.8 eV on average (about 80%). These checks, and any counts of repeated searches, are from calculations in our DFT code, another code. The quickest 26 of 28 steps that were searched afresh in both codes had the same sort of outcome, though in one a search found only a part of the path. Their r²SCAN+rVV10 barriers and other energies differed by a mean 0.018 eV (under 2%), and by at most 0.05 eV but for two reaction energies (0.13 and 0.28 eV), whose searches probably found different products. The other 2 weren't compared.", "In a random 44 steps with a whole barrier, a harder search from another seed moved that by a mean 0.04 eV (3%), and lowered no highest saddle by over 0.05 eV, but in two it found only a barrier 0.3 or 0.5 eV (5 or 48%) higher. Of eight with a partial or stray path, it lowered one by 1.05 eV (75% of those barriers' mean). Of 11 with no barrier, it gave a saddle in one. ", "Energies are electronic ones, extrapolated to no smearing, with no zero-point, thermal or entropy terms and no spin–orbit coupling. They hold for this slab and coverage, and the slab's size wasn't varied for this case."], "reacting_bonds": {"mechanism_searched": "The reacting Si atom gains OH, and the Si atom from which it parts gains H.", "site_and_mechanism": "directly", "bonds_to_form": ["Si72–O76", "Si46–H77"], "bonds_to_break": ["O76–H77", "Si72–Si46"]}, "outcome": "One saddle was found on the path.", "values": [{"quantity": "barrier", "definition": "The energy of the saddle less that of the adsorbed complex. The path itself starts 0.03 eV above the latter, and no barrier between those two was calculated.", "eV": {"r²SCAN+rVV10": 1.23, "CCSD(T) on a cluster": 1.49, "HSE06-D3(BJ)": 1.31, "rev-vdW-DF2": 1.24, "RPBE": 1.35, "ωB97M-V on a cluster": 1.37}, "agreement": "The slab's 3 methods with dispersion span 0.08 eV, or 7% of r²SCAN+rVV10's value.", "zero_point_term_to_add_eV": {"r²SCAN+rVV10": -0.06}}, {"quantity": "saddle's energy from the gas", "definition": "The energy of the saddle less that of the reactants apart. It's negative where the saddle lies below the gas's level.", "eV": {"r²SCAN+rVV10": 1.0, "CCSD(T) on a cluster": 1.29, "HSE06-D3(BJ)": 1.11, "rev-vdW-DF2": 1.04, "RPBE": 1.38, "ωB97M-V on a cluster": 1.17}, "agreement": "The slab's 3 methods with dispersion agree on the sign, and span 0.11 eV, or 11% of r²SCAN+rVV10's value. RPBE, without dispersion, has the same sign as r²SCAN+rVV10.", "zero_point_term_to_add_eV": {"r²SCAN+rVV10": -0.01}}, {"quantity": "reverse barrier", "definition": "The energy of the saddle less that of the path's end.", "eV": {"r²SCAN+rVV10": 2.18, "CCSD(T) on a cluster": 2.49, "HSE06-D3(BJ)": 2.11, "rev-vdW-DF2": 2.07, "RPBE": 2.34, "ωB97M-V on a cluster": 2.37}, "agreement": "The slab's 3 methods with dispersion span 0.11 eV, or 5% of r²SCAN+rVV10's value.", "zero_point_term_to_add_eV": {"r²SCAN+rVV10": -0.01}}, {"quantity": "largest rise", "definition": "Each method's own largest rise from one state to a later one, between the reactants and the products, among the states that it calculated. In r²SCAN+rVV10 it's from the adsorbed complex to the saddle.", "eV": {"r²SCAN+rVV10": 1.23, "CCSD(T) on a cluster": 1.49, "HSE06-D3(BJ)": 1.31, "rev-vdW-DF2": 1.24, "RPBE": 1.38, "ωB97M-V on a cluster": 1.37}, "agreement": "The slab's 3 methods with dispersion span 0.08 eV, or 7% of r²SCAN+rVV10's value.", "zero_point_term_to_add_eV": {"r²SCAN+rVV10": -0.06}}, {"quantity": "adsorption energy", "definition": "The energy of the adsorbed complex less that of the reactants apart. It's negative where the gas binds, before it reacts. Only places near the reacting sites were searched.", "eV": {"r²SCAN+rVV10": -0.23, "CCSD(T) on a cluster": -0.2, "HSE06-D3(BJ)": -0.21, "rev-vdW-DF2": -0.21, "RPBE": 0.03, "ωB97M-V on a cluster": -0.2}, "agreement": "The slab's 3 methods with dispersion agree on the sign, and span 0.02 eV, or 9% of r²SCAN+rVV10's value.", "zero_point_term_to_add_eV": {"r²SCAN+rVV10": 0.05}}, {"quantity": "reaction energy", "definition": "The energy of the products apart less that of the reactants apart. It's negative where the step releases energy. The surface after was relaxed from this path's end, and may not be in its lowest form.", "eV": {"r²SCAN+rVV10": -1.02, "CCSD(T) on a cluster": -1.02, "HSE06-D3(BJ)": -0.79, "rev-vdW-DF2": -0.88, "RPBE": -1.07, "ωB97M-V on a cluster": -1.01}, "agreement": "The slab's 3 methods with dispersion agree on the sign, and span 0.23 eV, or 23% of r²SCAN+rVV10's value. RPBE, without dispersion, has the same sign as r²SCAN+rVV10.", "zero_point_term_to_add_eV": {"r²SCAN+rVV10": -0.01}}, {"quantity": "reaction energy before anything leaves", "definition": "The energy of the path's end less that of the reactants apart.", "eV": {"r²SCAN+rVV10": -1.18, "CCSD(T) on a cluster": -1.2, "HSE06-D3(BJ)": -1.01, "rev-vdW-DF2": -1.03, "RPBE": -0.96, "ωB97M-V on a cluster": -1.2}, "agreement": "The slab's 3 methods with dispersion agree on the sign, and span 0.17 eV, or 14% of r²SCAN+rVV10's value. RPBE, without dispersion, has the same sign as r²SCAN+rVV10.", "zero_point_term_to_add_eV": {"r²SCAN+rVV10": 0.0}}, {"quantity": "desorption energy of what leaves", "definition": "The energy of the products apart less that of the path's end. It includes the surface's relaxation afterwards, and no barrier to it was searched for.", "eV": {"r²SCAN+rVV10": 0.16, "CCSD(T) on a cluster": 0.18, "HSE06-D3(BJ)": 0.21, "rev-vdW-DF2": 0.16, "RPBE": -0.11, "ωB97M-V on a cluster": 0.19}, "agreement": "The slab's 3 methods with dispersion agree on the sign, and span 0.05 eV, or 31% of r²SCAN+rVV10's value. RPBE, without dispersion, has the opposite sign to r²SCAN+rVV10.", "zero_point_term_to_add_eV": {"r²SCAN+rVV10": 0.0}}], "rate_constants": {"about": "log₁₀ of rates in s⁻¹ over one saddle at one site, by harmonic transition-state theory. Each takes its method's energies, and r²SCAN+rVV10's quantum vibrations of the atoms that the zero-point terms cover, with those under 50 cm⁻¹ raised to that. The spread is that of the methods with dispersion. It isn't the whole error, since tunnelling, other paths, anharmonic motion and the other atoms' entropy are left out. None is given where a barrier is too low for the theory, or from a molecule that the method binds by under 3kT. They haven't been checked against measurements, and aren't rates of growth or etching.", "tables": [{"of": "From the gas over the saddle. It's for a free site and an ideal gas at 1 Torr, and holds while adsorbed molecules mostly desorb again. None is given where they would mostly fill the site.", "rates": [{"celsius": 25, "log10_per_second": {"r²SCAN+rVV10": -14.2, "CCSD(T) on a cluster": -19.1, "HSE06-D3(BJ)": -16.0, "rev-vdW-DF2": -14.8, "RPBE": -20.6, "ωB97M-V on a cluster": -17.1}, "spread_in_decades": 4.9}, {"celsius": 250, "log10_per_second": {"r²SCAN+rVV10": -7.2, "CCSD(T) on a cluster": -10.0, "HSE06-D3(BJ)": -8.2, "rev-vdW-DF2": -7.5, "RPBE": -10.8, "ωB97M-V on a cluster": -8.8}, "spread_in_decades": 2.8}, {"celsius": 600, "log10_per_second": {"r²SCAN+rVV10": -3.3, "CCSD(T) on a cluster": -5.0, "HSE06-D3(BJ)": -3.9, "rev-vdW-DF2": -3.5, "RPBE": -5.5, "ωB97M-V on a cluster": -4.3}, "spread_in_decades": 1.7}]}, {"of": "From the adsorbed complex over the saddle. The molecule can desorb instead, so this doesn't rank gases by how readily they react.", "rates": [{"celsius": 25, "log10_per_second": {"r²SCAN+rVV10": -8.6, "CCSD(T) on a cluster": -12.9, "HSE06-D3(BJ)": -9.9, "rev-vdW-DF2": -8.7, "RPBE": null, "ωB97M-V on a cluster": -10.9}, "spread_in_decades": 4.3}, {"celsius": 250, "log10_per_second": {"r²SCAN+rVV10": -0.4, "CCSD(T) on a cluster": -2.8, "HSE06-D3(BJ)": -1.1, "rev-vdW-DF2": -0.5, "RPBE": null, "ωB97M-V on a cluster": -1.7}, "spread_in_decades": 2.4}]}, {"of": "Backwards from the path's end over the saddle. The molecule can desorb instead, so this doesn't rank gases by how readily they react.", "rates": [{"celsius": 25, "log10_per_second": {"r²SCAN+rVV10": -25.2, "CCSD(T) on a cluster": -30.3, "HSE06-D3(BJ)": -23.9, "rev-vdW-DF2": -23.2, "RPBE": null, "ωB97M-V on a cluster": -28.4}, "spread_in_decades": 7.1}, {"celsius": 250, "log10_per_second": {"r²SCAN+rVV10": -9.4, "CCSD(T) on a cluster": -12.4, "HSE06-D3(BJ)": -8.7, "rev-vdW-DF2": -8.3, "RPBE": null, "ωB97M-V on a cluster": -11.2}, "spread_in_decades": 4.1}]}]}, "notes": ["A separate search over sites and conformers found no product of this equation alone that lies more than 0.05 eV below this path's."], "states": {"about": "All of these are r²SCAN+rVV10's, unless a key names another method. An atom's number is its place in the cell, and a bonded neighbour is any atom within about 1.3 times the sum of the covalent radii, which at a saddle can be a mere contact. Energies count from the surface before the step, with any arriving gas far away. An imaginary wavenumber is from DFT's curvature along a direction that the optimiser's model gave, so its size is roughly a lower limit. Stiff vibrations are the harmonic ones above 1300 cm⁻¹, of the atoms around the reacting bonds alone. A slab's gap and edges are those of the whole thin slab at its k-points, surface states and underside included, so they aren't the material's own. Those points omit Γ, so they can overstate even the slab's gap, and serve only to compare states. Where a molecule has no bound empty level, its LUMO is a state of its box. The dipole is the whole cell's, and is positive where its positive end is on top. Bader's charges are left out where their basins were doubtful, and on a slab with covalent bonds between like atoms, where their signs can mislead. Hirshfeld's are on another scale, and are usually several times smaller. ", "in_order": [{"state": "the surface before the step", "is": "a minimum", "lengths_Å": {"Si72–Si46": 2.33}, "stiff_vibrations_per_cm": [2227], "bonded_neighbours_Å": {"Si46": "Si72 2.33, Si45 2.35, Si43 2.35, Si37 2.35", "Si72": "H73 1.48, F75 1.60, F74 1.60, Si46 2.33"}, "hirshfeld_charges_e": {"Si46": -0.01, "Si72": 0.41}, "gap_eV": {"r²SCAN+rVV10": 1.43, "HSE06-D3(BJ)": 1.85}, "band_edges_from_the_vacuum_eV": {"r²SCAN+rVV10": {"highest_filled": -5.31, "lowest_empty": -3.87}, "HSE06-D3(BJ)": {"highest_filled": -5.56, "lowest_empty": -3.71}}, "dipole_e_Å": -0.16}, {"state": "the arriving gas", "is": "a molecule of H₂O", "lengths_Å": {"O76–H77": 0.96}, "stiff_vibrations_per_cm": [1629, 3778, 3882], "bonded_neighbours_Å": {"O76": "H77 0.96, H78 0.96", "H77": "O76 0.96"}, "hirshfeld_charges_e": {"O76": -0.31, "H77": 0.15}, "homo_lumo_gap_eV": {"r²SCAN+rVV10": 7.19, "HSE06-D3(BJ)": 7.95}}, {"state": "the adsorbed complex", "is": "a minimum off the path, the lowest that was found with the gas whole, which may lie at another site", "energy_eV": -0.23, "lengths_Å": {"O76–H77": 0.96, "H77–F74": 2.01, "O76–H65": 2.64}, "stiff_vibrations_per_cm": [1632, 2230, 3745, 3848], "bonded_neighbours_Å": {"H65": "Si48 1.49", "F74": "Si72 1.61", "O76": "H78 0.96, H77 0.96", "H77": "O76 0.96"}, "hirshfeld_charges_e": {"H65": -0.06, "F74": -0.17, "O76": -0.28, "H77": 0.12}, "gap_eV": {"r²SCAN+rVV10": 1.43, "HSE06-D3(BJ)": 1.85}, "dipole_e_Å": -0.03}, {"state": "the path's start", "is": "a minimum", "energy_eV": -0.2, "lengths_Å": {"Si72–O76": 3.17, "Si46–H77": 4.71, "O76–H77": 0.96, "Si72–Si46": 2.33}}, {"state": "the saddle", "is": "a saddle", "energy_eV": 1.0, "lengths_Å": {"Si72–O76": 1.77, "Si46–H77": 2.03, "O76–H77": 1.08, "Si72–Si46": 2.94}, "angles_deg": {"H77–O76–Si72": 94, "Si46–Si72–O76": 74, "O76–H77–Si46": 145, "Si72–Si46–H77": 47}, "imaginary_wavenumber_per_cm": 532, "stiff_vibrations_per_cm": [2099, 2300, 3591], "bonded_neighbours_Å": {"Si46": "Si37 2.35, Si43 2.35, Si45 2.37", "Si72": "H73 1.46, F75 1.58, F74 1.60, O76 1.77", "O76": "H78 0.97, H77 1.08, Si72 1.77", "H77": "O76 1.08"}, "hirshfeld_charges_e": {"Si46": -0.07, "Si72": 0.51, "O76": -0.13, "H77": 0.09}, "gap_eV": {"r²SCAN+rVV10": 1.43, "HSE06-D3(BJ)": 1.85}, "dipole_e_Å": 0.17}, {"state": "the path's end", "is": "a minimum", "energy_eV": -1.18, "lengths_Å": {"Si72–O76": 1.62, "Si46–H77": 1.49, "O76–H77": 2.94, "Si72–Si46": 4.33}, "stiff_vibrations_per_cm": [2176, 2304, 3803], "bonded_neighbours_Å": {"Si46": "H77 1.49, Si37 2.34, Si43 2.34, Si45 2.35", "Si72": "H73 1.47, F75 1.58, F74 1.58, O76 1.62", "O76": "H78 0.96, Si72 1.62", "H77": "Si46 1.49"}, "hirshfeld_charges_e": {"Si46": 0.07, "Si72": 0.55, "O76": -0.28, "H77": -0.07}, "gap_eV": {"r²SCAN+rVV10": 1.43, "HSE06-D3(BJ)": 1.85}, "dipole_e_Å": -0.29}, {"state": "the surface after the step", "is": "a minimum", "lengths_Å": {"Si46–H77": 1.5}, "stiff_vibrations_per_cm": [2144], "bonded_neighbours_Å": {"Si46": "H77 1.50, Si37 2.35, Si43 2.35, Si45 2.35", "H77": "Si46 1.50"}, "hirshfeld_charges_e": {"Si46": 0.06, "H77": -0.07}, "gap_eV": {"r²SCAN+rVV10": 1.43, "HSE06-D3(BJ)": 1.85}, "band_edges_from_the_vacuum_eV": {"r²SCAN+rVV10": {"highest_filled": -5.05, "lowest_empty": -3.62}, "HSE06-D3(BJ)": {"highest_filled": -5.29, "lowest_empty": -3.43}}, "dipole_e_Å": 0.0}, {"state": "the leaving gas", "is": "a molecule of SiH₂OF₂", "lengths_Å": {"Si72–O76": 1.61}, "stiff_vibrations_per_cm": [2348, 3852], "bonded_neighbours_Å": {"Si72": "H73 1.46, F74 1.58, F75 1.58, O76 1.61", "O76": "H78 0.96, Si72 1.61"}, "hirshfeld_charges_e": {"Si72": 0.57, "O76": -0.29}, "homo_lumo_gap_eV": {"r²SCAN+rVV10": 8.56, "HSE06-D3(BJ)": 9.32}}]}, "structures": {"about": "Positions in Å of the reacting groups and the atoms that hold them, with the vacuum along +z. The minima and saddles are r²SCAN+rVV10's. The slab is periodic in its plane, so two bonded atoms may be printed a cell apart.", "the path's start": "Si37 5.77 5.55 13.77; Si43 1.92 5.55 13.76; Si45 3.84 2.20 13.81; Si46 3.84 4.43 14.53; Si72 3.83 4.68 16.85; H73 2.66 4.18 17.60; F74 5.16 4.09 17.52; F75 3.90 6.25 17.14; O76 3.81 1.58 17.50; H77 3.20 1.62 18.24; H78 4.65 1.89 17.85", "the saddle": "Si37 5.75 5.53 13.80; Si43 1.95 5.53 13.78; Si45 3.85 2.27 13.74; Si46 3.85 4.45 14.65; Si72 3.42 4.89 17.53; H73 2.22 5.55 17.01; F74 3.07 4.75 19.08; F75 4.80 5.66 17.56; O76 3.68 3.15 17.33; H77 3.73 3.20 16.26; H78 3.08 2.50 17.74", "the path's end": "Si37 5.77 5.55 13.76; Si43 1.92 5.55 13.76; Si45 3.85 2.22 13.78; Si46 3.85 4.45 14.51; Si72 3.46 3.41 18.70; H73 2.25 4.13 18.27; F74 3.26 3.00 20.21; F75 4.71 4.37 18.65; O76 3.84 2.14 17.79; H77 3.86 4.48 16.01; H78 3.15 1.55 17.47"}, "run_times": ["relaxations with the learned potential PET-MAD and D3(BJ) (75 atoms): 46 s on 8 vCPUs (AMD EPYC).", "search for the step's paths with the learned potential PET-MAD and D3(BJ) (78 atoms): 1,310 s on 16 vCPUs (Intel Xeon).", "starts for a second search with the learned potential PET-MAD and D3(BJ) (78 atoms): 239 s on 8 vCPUs (AMD EPYC).", "searches for saddles and their ends with a learned potential, and not DFT (78 atoms): 74 s on one shared H100.", "single points on a second search's paths with the learned potential PET-MAD and D3(BJ) (78 atoms): 96 s on 4 vCPUs (AMD EPYC).", "search for the lowest product with the learned potential PET-MAD and D3(BJ) (78 atoms): 120 s on 16 vCPUs (AMD EPYC).", "first guesses at the step's saddles with the learned potential PET-MAD and D3(BJ) (78 atoms): 200 s on 16 vCPUs (AMD EPYC).", "relaxations with a learned potential, and not DFT (72 atoms): 16 s on one shared H100.", "checks of the proposed structures with the learned potential PET-MAD and D3(BJ) (78 atoms): 36 s on 8 vCPUs (Intel Xeon).", "single points of a molecule or a capped cluster in HSE06-D3(BJ), ωB97M-V, r²SCAN+rVV10, in a triple-zeta basis, in PySCF, 7 runs (3 to 20 atoms): 12 to 188 s each on 8 vCPUs (AMD EPYC, Intel Xeon).", "CCSD(T) of a molecule or a capped cluster in a triple-zeta basis, with MP2 in a quadruple-zeta one, in PySCF, 4 runs (17 to 20 atoms): 454 to 640 s each on 16 vCPUs (AMD EPYC, Intel Xeon).", "CCSD(T) of a molecule or a capped cluster in a triple-zeta basis, with MP2 in a quadruple-zeta one, in PySCF, 3 runs (3 to 14 atoms): 6 to 74 s each on 8 vCPUs (AMD EPYC)."]}